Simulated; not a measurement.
{"formula": "MgPdRh2O6", "space_group": "Cmmm", "property": "relaxed structure and formation energy", "method": {"name": "r²SCAN", "program": "dft", "known_error": "On oxides and halides in our tests, it missed measured formation enthalpies by 0.07 eV per atom and volumes by 1% on average. Its competing phases and elements may have used any of our builds. Put on one zero, their energies agreed within 0.13 meV per atom in nine of ten, but about one magnetic run in fifty ended in another state."}, "notes": ["A learned potential took the relaxation's first steps, and DFT finished it. No distortion of lower symmetry was looked for, except any that an order of spins or orbitals brings, so the crystal may be unstable against one.", "The hull is built from a list of measured and predicted phases of these elements, in the same method. Most of those were relaxed by a learned potential and then loosely by DFT, which in a few left the potential's cell as it was.", "In our tests the cohesive energies of 22 transition metals missed by 0.4 eV per atom on average, and a compound carries its elements' errors in proportion.", "The states at the Fermi level are averaged over about 0.1 eV.", "A label such as O1 counts that element's sites, in the structure's order.", "The formation energy is relative to hcp Mg, fcc Pd (ferromagnetic in r²SCAN, unlike the real metal; the moments lower that metal by about 10 meV per Pd atom), fcc Rh and O₂ molecules.", "Our list of phases has no other structure of this formula, so none was compared.", "Without a U, r²SCAN can turn an insulating oxide or halide with moments into a metal.", "The calculation leaves out spin–orbit coupling, which is strong on Rh, and can change or remove the moments, and with them the order and any gap.", "r²SCAN can give a metal moments that are too large, or that the real one lacks, and can choose the wrong order."], "structure": {"cell": {"a": 7.107, "b": 9.916, "c": 3.11}, "sites": [["Mg", "2a", 0, 0, 0], ["Pd", "2b", 0.5, 0, 0], ["Rh", "4f", 0.25, 0.25, 0.5], ["O", "4j", 0, 0.1523, 0.5], ["O", "8p", 0.2018, 0.3683, 0]], "relaxed_in": "r²SCAN", "before_relaxation": {"source": "a calculated one from the Open Quantum Materials Database", "space_group": "Cmmm", "cell": {"a": 7.129, "b": 9.929, "c": 3.133}, "sites": [["Mg", "2a", 0, 0, 0], ["Pd", "2b", 0.5, 0, 0], ["Rh", "4f", 0.25, 0.25, 0.5], ["O", "4j", 0, 0.1516, 0.5], ["O", "8p", 0.2068, 0.3705, 0]]}}, "values": {"formation_energy_eV_per_atom": -1.225, "energy_above_hull_meV_per_atom": 60, "cohesive_energy_eV_per_atom": 4.6, "band_gap_eV": 0.0, "states_at_fermi_level_per_eV_per_atom": 0.4, "unenhanced_sommerfeld_coefficient_mJ_per_K2_per_mol_of_atoms": 0.94, "density_g_per_cm3": 6.55, "volume_Å3_per_atom": 10.96, "magnetic_order": "ferromagnetic", "kind_of_order_is_decided_in_this_method": true, "net_moment_μB_per_formula_unit": 1.65, "dimensions_of_bonding": 3, "is_polar": false, "nearest_neighbours_Å": {"Pd–O": 1.94, "Rh–O": 1.98, "Mg–O": 2.17}, "neighbours": {"Mg": "8 O (4 at 2.17 and 4 at 2.49 Å) [distorted MgO₈ cube]", "Pd": "4 O at 1.94 Å [PdO₄ square, angles 85 to 95°]", "Rh": "6 O (4 at 1.98 and 2 at 2.02 Å) [RhO₆ octahedron, angles 76 to 104°]", "O1": "2 Rh at 2.02 Å and 2 Mg at 2.17 Å", "O2": "1 Pd at 1.94 Å, 2 Rh at 1.98 Å and 1 Mg at 2.49 Å"}, "shortest_distances_of_other_pairs_Å": {"Mg–Mg": 3.11, "Pd–Pd": 3.11, "Rh–Rh": 3.11, "Mg–Rh": 3.42, "Pd–Rh": 3.42, "Mg–Pd": 3.55}, "lowest_mixture_of_other_formulas": [{"formula": "RhO2", "space_group": "P4_2/mnm", "share_of_atoms": 0.6, "formation_energy_eV_per_atom": -0.956, "structure_is_from": "the Materials Project"}, {"formula": "MgO", "space_group": "Fm-3m", "share_of_atoms": 0.2, "formation_energy_eV_per_atom": -2.973, "structure_is_from": "the Materials Project"}, {"formula": "PdO", "space_group": "P4_2/mmc", "share_of_atoms": 0.2, "formation_energy_eV_per_atom": -0.586, "structure_is_from": "the Materials Project"}], "energy_above_that_mixture_meV_per_atom": 60}, "notes_on_the_results": {"notes": ["Through its 8 O, Mg shares edges with 2 Mg, 2 Pd and 8 Rh. Through its 4 O, Pd shares edges with 2 Mg, and corners with 8 Rh. Through its 6 O, Rh shares edges with 4 Mg and 2 Rh, and corners with 4 Pd and 2 Rh (Rh–O–Rh 123°)."]}, "run_times": {"relaxation_and_ground_state": ["The learned potential PET-MAD, first guess at the structure, which DFT may not use (10 atoms): 11 s on 4 vCPUs (AMD EPYC).", "r²SCAN single point, 6 runs (10 atoms): from 9 s (96 k-points, spin-polarised) to 13 s (288 k-points, spin-polarised, light settings) on 4 vCPUs (AMD EPYC), summing to 69 s.", "r²SCAN single point, 13 runs (spin-polarised): from 9 s (20 atoms, 144 k-points, light settings) to 67 s (40 atoms, 208 k-points) on 16 vCPUs (AMD EPYC), summing to 3.9 min.", "r²SCAN relaxation, 3 runs (spin-polarised): from 11 s (10 atoms, 360 k-points, 6 steps) to 60 s (40 atoms, 108 k-points, 6 steps) on 16 vCPUs (AMD EPYC), summing to 2.0 min.", "r²SCAN single point with band energies (10 atoms, 832 k-points, bands at 353 k-points, spin-polarised): 17 s on 16 vCPUs (AMD EPYC).", "Together these used 1.7 vCPU-hours."]}}